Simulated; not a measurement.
{"formula": "Y2FeZn", "space_group": "P4/mmm", "property": "magnetic moments under pressure", "method": {"name": "r²SCAN, from cells of slightly less and more volume with the shape and atoms relaxed, at 0 K", "program": "dft", "known_error": "In our tests of r²SCAN on three strongly magnetic metals, the net moment's fall with pressure was within 12% of the measured one in two of them, but three times too small in YFe₂, and in 29 crystals whose d ln m/d ln V was 1 or more, another meta-GGA found no magnetic order in half, and typically differed by a factor of two in the rest."}, "notes": ["The remaining notes are on the crystal's structure and ground state.", "r²SCAN puts the magnetic metals Cr, Fe and Co too low in energy beside many of their compounds, so one that has been made can seem unstable, most of all where that element is among its competing phases.", "r²SCAN can give a metal moments that are too large, or that the real one lacks, and can choose the wrong order."], "caution": "Some of these results are doubtful; see the notes after them.", "structure": {"cell": {"a": 3.491, "c": 7.212}, "sites": [["Y", "2g", 0, 0, 0.2423], ["Fe", "1c", 0.5, 0.5, 0], ["Zn", "1d", 0.5, 0.5, 0.5]], "relaxed_in": "r²SCAN", "starting_structure": "a guess, made by putting other elements into a structure that a learned potential had relaxed, and scaling its cell"}, "values": {"log_moment_slope_with_log_volume": 0.92, "hydrostatic_bulk_modulus_GPa": 62.6}, "ground_state": {"method": "r²SCAN", "program": "dft", "energy_above_hull_meV_per_atom": 139, "magnetic_order": "ferromagnetic", "kind_of_order_is_decided_in_this_method": false}, "notes_on_the_results": {"notes": ["With 2% less and more volume (steps of 0.02 in ln V), and the shape and atoms relaxed, in the same magnetic order, the pressure changes by +1.30 and −1.21 GPa, which is a bulk modulus of 62.6 GPa. Each 1% of volume changes a by 0.32% and c by 0.36%.", "The integral of the spin density's size, which is 0.95 μB per atom, changes by −1.88% when squeezed and by +1.81% when stretched, so d ln m/d ln V is 0.92. The net moment changes by −0.018 and +0.016 μB per formula unit.", "Its elastic constants didn't settle whether the structure is mechanically stable, and these results are for it with its symmetry kept.", "The remaining notes are on the crystal's structure and ground state.", "The magnetic order is undecided, since the lowest states are too close to rank with confidence."]}, "run_times": {"this_property": ["r²SCAN relaxation in a fixed cell, 5 runs (4 atoms, 2,352 k-points, spin-polarised): from 11 s (2 steps) to 30 s (3 steps) on 16 vCPUs, summing to 94 s."]}}